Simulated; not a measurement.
{"formula": "CaP2S6", "space_group": "C2/c", "property": "elastic stiffness", "method": {"name": "r²SCAN, from the stresses under strains of about 1% with the atoms relaxed, at 0 K", "program": "dft", "known_error": "In our tests of r²SCAN on semiconductors and insulators without moments, the bulk modulus was typically 6% from the measured one (167 crystals), and the shear modulus 4%, mostly too high (57)."}, "notes": ["The constants are the independent ones, in Voigt's notation, with x along a and y in the plane of a and b.", "The first three moduli are a polycrystal's, as Hill's means of Reuss's and Voigt's bounds, and they give the sound speeds and the Debye temperature. The hydrostatic bulk modulus is a single crystal's, in the limit of zero pressure. The minimum conductivity is Cahill's estimate of what vibrations alone would carry in the same solid fully disordered, at high temperature, and isn't the crystal's.", "An elastically stable crystal can still have unstable vibrations.", "The remaining notes are on the crystal's structure and ground state.", "The gap in r²SCAN is typically 20 to 30% too narrow, by our tests."], "values": {"bulk_modulus_GPa": 25.5, "shear_modulus_GPa": 10.9, "young_modulus_GPa": 28.7, "poisson_ratio": 0.31, "elastically_stable": true, "elastic_constants_GPa": {"C11": 51.7, "C12": 15.0, "C13": 5.0, "C22": 40.2, "C23": 21.1, "C33": 57.2, "C44": 11.1, "C55": 4.9, "C66": 10.4, "C15": 2.7, "C25": 0.0, "C35": 0.9, "C46": 1.0}, "density_g_per_cm3": 2.28, "hydrostatic_bulk_modulus_GPa": 25.2, "bulk_modulus_bounds_GPa": [25.2, 25.7], "shear_modulus_bounds_GPa": [9.4, 12.5], "universal_anisotropy_index": 1.7, "bulk_over_shear_modulus": 2.33, "young_moduli_along_x_y_z_GPa": [44.4, 28.8, 45.7], "linear_compressibilities_along_x_y_z_per_TPa": [14.9, 13.3, 11.4], "longitudinal_sound_speed_km_per_s": 4.19, "transverse_sound_speed_km_per_s": 2.19, "mean_sound_speed_km_per_s": 2.45, "debye_temperature_K": 253, "minimum_lattice_thermal_conductivity_W_per_m_K": 0.58}, "structure": {"cell": {"a": 12.207, "b": 12.173, "c": 5.93, "beta": 103.18}, "sites": [["Ca", "4e", 0, 0.1313, 0.25], ["P", "8f", 0.21, 0.4216, 0.2524], ["S", "8f", 0.1209, 0.0803, 0.6998], ["S", "8f", 0.134, 0.2908, 0.0971], ["S", "8f", 0.1469, 0.434, 0.5568]], "relaxed_in": "r²SCAN", "starting_structure": "a calculated one from the Alexandria database"}, "ground_state": {"method": "r²SCAN", "program": "dft", "energy_above_hull_meV_per_atom": 90, "magnetic_order": "none"}, "run_times": {"this_property": ["r²SCAN relaxation in a fixed cell for the elastic constants, 9 runs (18 atoms, 48 k-points): from 10 s (4 steps) to 23 s (8 steps) on 16 vCPUs, summing to 2.5 min."]}}